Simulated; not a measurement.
{"formula": "K3AgCr2O8", "space_group": "P-3m1", "property": "relaxed structure and formation energy", "method": {"name": "r²SCAN", "program": "dft", "known_error": "On oxides and halides in our tests, it missed measured formation enthalpies by 0.07 eV per atom and volumes by 1% on average. Its competing phases and elements may have used any of our builds. Put on one zero, their energies agreed within 0.13 meV per atom in nine of ten, but about one magnetic run in fifty ended in another state."}, "notes": ["A learned potential took the relaxation's first steps, and DFT finished it. No distortion of lower symmetry was looked for, except any that an order of spins or orbitals brings, so the crystal may be unstable against one.", "The hull is built from a list of measured and predicted phases of these elements, in the same method. Most of those were relaxed by a learned potential and then loosely by DFT, which in a few left the potential's cell as it was.", "In our tests the cohesive energies of 22 transition metals missed by 0.4 eV per atom on average, and a compound carries its elements' errors in proportion.", "A label such as K1 counts that element's sites, in the structure's order.", "The formation energy is relative to bcc K, fcc Ag, antiferromagnetic bcc Cr and O₂ molecules.", "Our list of phases has no other structure of this formula, so none was compared.", "The gap in r²SCAN is typically 20 to 30% too narrow, by our tests."], "values": {"formation_energy_eV_per_atom": -1.907, "energy_above_hull_meV_per_atom": 0, "cohesive_energy_eV_per_atom": 4.42, "band_gap_eV": 2.47, "gap_is_direct": false, "least_direct_gap_eV": 2.5, "density_g_per_cm3": 3.44, "volume_Å3_per_atom": 15.74, "magnetic_order": "none", "dimensions_of_bonding": 3, "is_polar": false, "nearest_neighbours_Å": {"Cr–O": 1.62, "Ag–O": 2.37, "K–O": 2.59}, "neighbours": {"K1": "12 O (6 at 2.87 and 6 at 3.36 Å)", "K2": "10 O (1 at 2.59, 6 at 2.93 and 3 at 3.14 Å)", "Ag": "6 O at 2.37 Å [AgO₆ octahedron, angles 83 to 97°]", "Cr": "4 O (1 at 1.62 and 3 at 1.65 Å) [CrO₄ tetrahedron]", "O1": "1 Cr at 1.62 Å and 4 K (1 at 2.59 and 3 at 3.36 Å)", "O2": "1 Cr at 1.65 Å, 1 Ag at 2.37 Å (Cr–O–Ag 160°) and 4 K (1 at 2.87, 2 at 2.93 and 1 at 3.14 Å)"}, "shortest_distances_of_other_pairs_Å": {"K–Cr": 3.32, "K–Ag": 3.56, "Ag–Cr": 3.97}, "lowest_mixture_of_other_formulas": [{"formula": "K2CrO4", "space_group": "Pnma", "share_of_atoms": 0.75, "formation_energy_eV_per_atom": -2.149, "structure_is_from": "the Materials Project"}, {"formula": "Ag2CrO4", "space_group": "Pnma", "share_of_atoms": 0.25, "formation_energy_eV_per_atom": -1.17, "structure_is_from": "the Materials Project"}], "energy_above_that_mixture_meV_per_atom": -3}, "structure": {"cell": {"a": 5.814, "c": 7.528}, "sites": [["K", "1a", 0, 0, 0], ["K", "2d", "1/3", "2/3", 0.341], ["Ag", "1b", 0, 0, 0.5], ["Cr", "2d", "1/3", "2/3", 0.7815], ["O", "2d", "1/3", "2/3", 0.9966], ["O", "6i", 0.1797, 0.8203, 0.7038]], "relaxed_in": "r²SCAN", "before_relaxation": {"source": "a calculated one, made by putting other elements into a structure from the Materials Project or the Crystallography Open Database and relaxing it with the learned potential PET-OMat", "space_group": "P-3m1", "cell": {"a": 5.941, "c": 7.666}, "sites": [["K", "1a", 0, 0, 0], ["K", "2d", "1/3", "2/3", 0.3327], ["Ag", "1b", 0, 0, 0.5], ["Cr", "2d", "1/3", "2/3", 0.7762], ["O", "2d", "1/3", "2/3", 0.9897], ["O", "6i", 0.1808, 0.8192, 0.7004]]}}, "notes_on_the_results": {"notes": ["Through its 6 O, Ag shares corners with 6 Cr. Through its 4 O, Cr shares corners with 3 Ag. That count leaves out K.", "The relaxed crystal is itself among the listed phases, one from Alexandria.", "No moments survive from a start with parallel spins.", "The band gap is indirect, from Γ to L. The least direct gap lies at L."]}, "run_times": {"relaxation_and_ground_state": ["r²SCAN single point, 2 runs (14 atoms): 17 s (48 k-points, spin-polarised) and 22 s (240 k-points) on 4 vCPUs (Intel Xeon).", "r²SCAN relaxation (14 atoms, 48 k-points, 7 steps): 23 s on 4 vCPUs (Intel Xeon).", "r²SCAN single point with band energies, 2 runs (14 atoms, 48 k-points): 12 s (bands at 20 k-points) and 18 s (bands at 39 k-points) on 4 vCPUs (Intel Xeon).", "Together these used 6.1 vCPU-minutes."]}}